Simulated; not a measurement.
{"formula": "Li2MoO3(TeO3)", "space_group": "P2_1/c", "property": "the band gap in the modified Becke–Johnson potential, a semilocal stand-in for a hybrid", "method": {"name": "the mBJ potential, starting from the crystal as relaxed in r²SCAN", "program": "VASP 6.6.1", "run_in": "mBJ", "in_general": "Tran and Blaha's potential (2009) is made for gaps. It is self-consistent on the ground state's structure and magnetic order, without spin–orbit coupling. In our tests against measured gaps, it erred by 0.2 eV without bias for 29 common s–p semiconductors, where r²SCAN was 0.55 too low. mBJ averaged 0.7 too low for wide-gap insulators, 0.4 for empty d shells and 1.3 for copper(I). Open d shells can be far off. VASP gives the potential and its levels, and our own scripts find the band edges.", "caveats": ["The authors of mBJ fitted its two parameters to the measured band gaps of 23 solids, and this crystal may have been among them."]}, "values": {"band_gap_in_mBJ_in_eV": 3.57, "excess_of_the_least_direct_gap_over_the_band_gap_in_mBJ_in_eV": 0.05}, "structure": {"cell": {"a": 5.378, "b": 13.071, "c": 8.437, "beta": 124.49}, "sites": [["Li", "4e", 0.0335, 0.0685, 0.2348], ["Li", "4e", 0.2606, 0.1458, 0.0169], ["Mo", "4e", 0.4736, 0.0892, 0.7545], ["Te", "4e", 0.1845, 0.7081, 0.9351], ["O", "4e", 0.1661, 0.055, 0.7675], ["O", "4e", 0.1943, 0.691, 0.71], ["O", "4e", 0.2179, 0.2495, 0.6908], ["O", "4e", 0.3025, 0.0209, 0.1627], ["O", "4e", 0.3107, 0.091, 0.5078], ["O", "4e", 0.3329, 0.6553, 0.4652]], "relaxed_in": "r²SCAN", "starting_structure": "a measured one from the Crystallography Open Database"}, "notes_on_the_results": {"notes": ["Band gap in mBJ, by VASP, on the structure that r²SCAN gave: 3.57 eV, indirect, from Γ to a point near k = (0.05, 0, 0.45). The least direct gap is 3.62 eV, at Γ. Here k is in the reciprocal axes of the conventional cell.", "The potential's strength c, which follows from the cell's mean of |∇ρ|/ρ, is 1.43. Becke and Johnson's own potential has c = 1.", "Band gap in r²SCAN itself, by our DFT code in the ground state: 3.36 eV, indirect, from Γ to a point near k = (0.07, 0.06, 0.43)."]}, "run_times": {"this_calculation": ["VASP, mBJ ground state and band-edge search (40 atoms, 20 k-points): 17 min on 16 vCPUs (Intel Xeon)."]}}